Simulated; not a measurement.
{"formula": "AuTeI", "space_group": "P2_1/c", "property": "an insulator's gap by self-consistent GW, the same whatever the starting functional", "method": {"name": "QSGW, starting from the crystal as relaxed in r²SCAN+rVV10", "program": "VASP 6.6.1; our DFT code", "as_run": ["QSGW, by VASP on top of our DFT code's G₀W₀, on the structure that r²SCAN+rVV10 relaxed in our DFT code, without spin–orbit coupling or phonons. Starting from HSE06, the levels and orbitals are iterated in both G and the screening."], "by_quantity": ["band gap, least direct gap: QSGW"], "in_general": "Quasiparticle self-consistent GW iterates the levels and orbitals until they reproduce themselves, so it doesn't depend on the starting functional. Its screening lacks the attraction between electrons and holes and is too weak, so its gaps were 0.55 eV wider than measured ones on average over 154 crystals (Großmann and colleagues, 2025). Spin–orbit coupling and phonons, which both narrow gaps, are left out. Our DFT code calculates the first step and VASP the further cycles. Our own scripts extrapolate the first step in plane waves and k-points, add the cycles' change, corrected for their coarse mesh, and interpolate onto denser bands."}, "notes": ["QSGW, by VASP on top of our DFT code's G₀W₀, on the structure that r²SCAN+rVV10 relaxed in our DFT code, without spin–orbit coupling or phonons. Starting from HSE06, the levels and orbitals are iterated in both G and the screening."], "structure": {"cell": {"a": 7.282, "b": 7.672, "c": 7.309, "beta": 105.5}, "sites": [["Au", "4e", 0.0312, 0.1372, 0.2663], ["Te", "4e", 0.1764, 0.634, 0.9862], ["I", "4e", 0.3214, 0.0899, 0.1063]], "relaxed_in": "r²SCAN+rVV10", "starting_structure": "a measured one from the Crystallography Open Database"}, "values": {"band_gap_by_QSGW_in_eV": 1.69, "least_direct_gap_by_QSGW_in_eV": 1.73}, "notes_on_the_results": {"notes": ["Band gap by QSGW: 1.69 eV, indirect, from Γ to a point near k = (0, 0.4, 0). The least direct gap is 1.73 eV, at a point near k = (0.03, 0.39, 0.08). Other k-points, in another valley or along a flat band, lie so near an edge in energy that whether the gap is direct is too close to tell. Taken at face value, the valence band is about as high at a point near k = (0.17, 0.04, 0.22) as at Γ, and the conduction band is 0.01 eV higher at a point near k = (0.5, 0.04, −0.33) than at a point near k = (0, 0.4, 0). Here k is in the reciprocal axes of the conventional cell.", "Between the two edge states HSE06 gives a gap of 1.42 eV, one step of GW from it gives 1.67 and QSGW gives 1.69.", "Spin–orbit coupling narrows r²SCAN's gap by 0.18 eV, which isn't included."], "on_the_method": {"caveats": ["The numerical error is about ±0.12 eV, its largest part from interpolating between the mesh's k-points."], "uncertainty_of_the_calculation": {"band gap": "0.12 eV"}}}, "run_times": {"this_calculation": ["Our DFT code, G₀W₀@HSE06 quasiparticle energies with their ground state, 2 runs (12 atoms, 997 bands, 100 eV screening cutoff): 67 s (2×2×2 k-mesh) and 99 s (16 k-points) on 16 vCPUs (Intel Xeon).", "Our DFT code, G₀W₀@r²SCAN quasiparticle energies with their ground state, 3 runs (12 atoms, 2 k-points): from 20 s (997 bands, 100 eV screening cutoff) to 86 s (1,998 bands, 165 eV screening cutoff) on 4 vCPUs (AMD EPYC), summing to 2.5 min.", "Our DFT code, G₀W₀@r²SCAN quasiparticle energies with their ground state (12 atoms, 2 k-points, 3,850 bands, 260 eV screening cutoff): 3.3 min on 16 vCPUs (Intel Xeon).", "Our DFT code, r²SCAN+rVV10 single point with band energies, 2 runs (12 atoms, 30 k-points): 19 s (bands at 1 k-point) and 41 s (bands at 2 k-points) on 4 vCPUs (Intel Xeon).", "Our DFT code, r²SCAN single point (12 atoms, 30 k-points): 7 s on 4 vCPUs (AMD EPYC).", "Our DFT code, r²SCAN single point (12 atoms, 5×5×5 k-mesh): 15 s on 16 vCPUs (Intel Xeon).", "Our DFT code, r²SCAN single point with band energies, 3 runs (12 atoms, 30 k-points): from 13 s (bands at 74 k-points) to 17 s (bands at 79 k-points) on 16 vCPUs, summing to 46 s.", "Our DFT code, r²SCAN single point with band energies (12 atoms, 30 k-points, bands at 4 k-points): 37 s on 4 vCPUs (Intel Xeon).", "Our DFT code, r²SCAN+SOC single point with band energies (12 atoms, 30 k-points, with a search for the band edges over many further k-points): 22 s on 16 vCPUs (Intel Xeon)."]}}